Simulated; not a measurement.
{"formula": "Cu2ZnSnSeS3", "space_group": "P1", "property": "point defect", "of": {"defect": "Mg on Cu's site", "site": ["Cu", "1a", 0.2061, 0.736, 0.4715]}, "method": {"name": "HSE06 supercell at one k-point, with the atoms held where r²SCAN left them after a search in PBEsol, and corrected for its size", "program": "VASP 6.6.1, with our DFT code for the band gap and the permittivities, and pydefect 0.10.1 for the correction"}, "notes": ["Only the nearest neighbours are listed, so longer bonds may be left out.", "A shallow level's depth isn't the hybrid's own, since the model takes its mass and permittivity from the study in r²SCAN.", "The remaining notes are on the crystal's structure and ground state.", "r²SCAN puts Cu's and Ag's filled d levels too high, so such a compound's gap is typically 0.6 to 1.1 eV too narrow, and can close."], "caution": "Some of these results are doubtful; see the notes after them.", "structure": {"cell": {"a": 5.484, "b": 5.479, "c": 6.722, "alpha": 114.16, "beta": 114.22, "gamma": 89.84}, "sites": [["Cu", "1a", 0, 0, 0], ["Cu", "1a", 0.2061, 0.736, 0.4715], ["Zn", "1a", 0.4732, 0.5179, 0.9916], ["Sn", "1a", 0.7311, 0.2601, 0.4845], ["Se", "1a", 0.5979, 0.1151, 0.7468], ["S", "1a", 0.1143, 0.6496, 0.7428], ["S", "1a", 0.3364, 0.3847, 0.2277], ["S", "1a", 0.8604, 0.8702, 0.2272]], "relaxed_in": "r²SCAN", "starting_structure": "a calculated one from the Materials Project"}, "values": {"host_band_gap_eV": 1.16, "stable_charges": [1, 0], "transition_levels": [{"charges": "+1/0", "above_valence_band_eV": 1.14, "below_conduction_band_eV": 0.01, "kind": "shallow donor"}]}, "ground_state": {"method": "r²SCAN", "program": "our DFT code", "energy_above_hull_meV_per_atom": 13, "magnetic_order": "none"}, "notes_on_the_results": {"notes": ["Charges from +1 to −1 were calculated, in a supercell of 48 atoms whose images lie 10.3 Å apart. There, at one mean-value k-point, away from Γ, VASP relaxed ten defect structures with PBEsol, and then, with r²SCAN, the best at each charge that the defect held. A relaxation stops, often at its first step in the second functional, once it is predicted to gain under 4 meV more in the first or 8 meV in the second, and that gain is counted. One that runs out of steps may have up to 50 meV left. The size correction (after Kumagai and Oba) uses a static permittivity of 11.3 to 12.0 by axis, from our DFT code's perturbation theory with r²SCAN. That functional gives this crystal a direct gap of only 0.37 eV, so the permittivity is a rough one, from a coarse k-mesh that avoids the points of high symmetry. Of two sites it is on the one that is lowest at a charge of +1, by 0.01 eV in PBEsol. Its other charges were started only there, and on another site its levels may differ.", "VASP then ran HSE06 on two of the defect's structures and on the perfect cell, with the atoms held. Those are the states that were stable in r²SCAN or might become so, and the hybrid hasn't tested any other charge. The valence-band top is the perfect cell's highest level, moved by r²SCAN's step from its k-point to the true top, and the gap of 1.2 eV is HSE06's by our DFT code. These values leave out spin–orbit coupling, which hardly changes the ground state's gap.", "As the Fermi level rises through the gap, the defect's charge goes from +1 to 0. (+1/0) is shallow: no deeper state of its electron was found, and a hydrogen-like model with a calculated band mass of 0.13 free-electron masses binds it by roughly 0.014 eV. No negative state was found to be stable in the gap.", "Counting from the valence-band top, the study from r²SCAN's energies, in the same gap, has (+1/0) shallow, about 0.014 eV from the conduction-band bottom by a hydrogen-like model.", "At a charge of +1, it has 3 S at 2.42 Å and 1 Se at 2.51 Å, where Cu had 3 S at 2.29 Å and 1 Se at 2.44 Å.", "At a charge of −1 the extra electrons spread widely from each of the search's usual starting structures that settled in PBEsol, whose conduction band lies too low. So three distorted starting structures were relaxed again at a k-point where that band lies 0.21 eV higher. None gave a settled structure with those electrons localised in the gap. A DX centre isn't ruled out."], "on_the_method": {"known_error": "Twenty donors' levels were 0.13 eV from measured ones on average, but the eight deeper than 0.1 eV were 0.3 off and the worst 1.2."}}, "run_times": {"this_property": ["Our DFT code, r²SCAN single point (8 atoms, 72 k-points): 13 s on 4 vCPUs (AMD EPYC).", "Our DFT code, HSE06 single point with band energies (8 atoms, 100 k-points, bands at 2 k-points): 2.4 min on 16 vCPUs (AMD EPYC).", "Our DFT code, r²SCAN single point with band energies (8 atoms, 160 k-points, bands at 4 k-points): 27 s on 4 vCPUs (AMD EPYC).", "Our DFT code, r²SCAN DFPT permittivity and Born charges with their ground state (8 atoms, 4×4×4 k-mesh): 95 s on 16 vCPUs (AMD EPYC).", "Our DFT code, r²SCAN DFPT Γ-point phonons with their ground state (8 atoms, 4×4×4 k-mesh): 40 s on 16 vCPUs (AMD EPYC).", "pydefect, finite-size charge corrections, 13 runs: 2 to 3 s each on 4 vCPUs, summing to 29 s.", "Its runs, timed or not, include those on the perfect crystal, and the semilocal search for the defect's structures."]}}